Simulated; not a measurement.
{"formula": "TiNi6Pd", "space_group": "P4/mmm", "property": "orbital make-up of the electronic states", "method": {"name": "r²SCAN, with Löwdin's projections of the states", "program": "our DFT code", "known_error": "In our tests on 61 crystals, our DFT code and VASP agreed within 0.05 eV on a centre and 1 point on a share nine times in ten, but another choice of orbitals often changes a share by 10 to 60% of itself, and typically moves a centre by 0.1 eV, or by 0.3 for an early metal's d and 0.7 for a metal's p."}, "notes": ["Our DFT code projects the states on free atoms' orbitals, made orthogonal by Löwdin's method, and our own script averages over energy, so counts and shares are approximate.", "A shell's centre is the mean energy of the middle 80% of its filled states, over all its element's atoms, and its marks are the means around their 10% and 90% points. Its count includes its share of the bonds, so a formally empty shell has one too.", "Energies are from the Fermi level, and states are counted down to −12 eV, or −17 for Ti 3d. A shell may have gaps between its marks, so its centre is a mean and needn't be a level. Weight in a distant band can pull a mark far out, and the centre too.", "Densities of states are of both spins, and are converged to about 5%, except beside narrow peaks and in dips. Those at the Fermi level are averaged over about 0.1 eV, so beside a steep edge they take in its tail.", "The rest of the states lies in shells that aren't named, such as most elements' outer s, or in no orbital, as between the atoms. Most metals' empty p shells aren't projected on, so their neighbours' counts and shares take in part of that weight."], "caution": "The crystal's structure or ground state is in some doubt; see the notes after the results.", "values": {"filled_shells": {"Ti 3d": {"electrons_per_atom": 2.9, "centre_eV": -2.72, "lower_mark_eV": -4.7, "upper_mark_eV": -0.8}, "Ni 3d": {"electrons_per_atom": 8.8, "centre_eV": -2.03, "lower_mark_eV": -3.9, "upper_mark_eV": -0.6}, "Pd 4d": {"electrons_per_atom": 9.4, "centre_eV": -3.47, "lower_mark_eV": -5.2, "upper_mark_eV": -0.7}}, "states_at_the_fermi_level_per_eV_per_atom": 1.08, "mean_states_per_eV_per_atom_in_ranges_from_the_fermi_level": {"−1.5 to 0 eV": 1.85, "−0.3 to 0 eV": 1.05, "0 to 0.3 eV": 0.93, "0 to 1.5 eV": 0.75}, "shares_at_the_fermi_level_percent": {"Ni 3d": 80, "Pd 4d": 8, "Ti 3d": 4, "the rest": 8}, "states_at_the_fermi_level_per_eV_per_atom_of_its_element": {"Ti 3d": 0.36, "Ni 3d": 1.15, "Pd 4d": 0.72}}, "structure": {"cell": {"a": 5.084, "c": 3.578}, "sites": [["Ti", "1a", 0, 0, 0], ["Ni", "2f", 0, 0.5, 0], ["Ni", "4k", 0.2468, 0.2468, 0.5], ["Pd", "1c", 0.5, 0.5, 0]], "relaxed_in": "r²SCAN", "starting_structure": "a calculated one from the Alexandria database"}, "ground_state": {"method": "r²SCAN", "program": "our DFT code", "energy_above_hull_meV_per_atom": 100, "magnetic_order": "ferrimagnetic"}, "notes_on_the_results": {"notes": ["Within 1.5 eV of the Fermi level the density of states, per eV and atom and averaged over about 0.1 eV, is highest (2.51) at the lower end of that range. Within 1.5 eV of the Fermi level it is lowest (0.34) at +0.65 eV.", "The remaining notes are on the crystal's structure and ground state.", "DFT often gives a metal weak moments that the real one lacks, so this one's may not be real."]}, "run_times": {"this_property": ["Our DFT code, r²SCAN single point with density of states (8 atoms, 490 k-points, 3,042-point k-mesh for the density of states, spin-polarised): 41 s on 16 vCPUs (AMD EPYC)."]}}